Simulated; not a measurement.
{"formula": "MgTa2O6", "space_group": "P4_2/mnm", "property": "Seebeck coefficient against doping and temperature", "of": {"carriers": "electrons"}, "method": {"name": "Boltzmann equation at a constant relaxation time, on HSE06's bands with spin–orbit coupling, as our own script fitted them to its levels and r²SCAN's", "program": "The DFT code and BoltzTraP2 26.3.1", "known_error": "In our only tests with gaps over 1 eV in r²SCAN, on three oxides and TiCoSb, whose gaps reach 2.2 eV, it fell short of all 14 measured coefficients, typically by a third. Our checks add no k-points between the lines that a note describes, so a value can occasionally be off by several times what they show, above all where many bands cross near an edge, as in a supercell."}, "notes": ["Each mass is that of one parabolic band with as many electrons and the same conductivity or Seebeck coefficient.", "The values without an axis are for grains of all orientations side by side.", "While one sign of carrier conducts, the coefficient depends on how the relaxation time changes with energy, and not on its length. The second set of values has scattering in proportion to the density of states, which in doped crystals missed measurements by more, nearly always falling short, and sometimes had the wrong sign.", "The highest power factor is sought among the dopings of 10¹⁷ to 10²¹ per cm³ that give the coefficient the carriers' own sign, and leave the Fermi level within 0.5 eV of the gap.", "Doping only moves the Fermi level in the static crystal's bands, which is crude at 10²¹ per cm³. Phonon drag and polarons are left out, and whether the crystal can be so doped or so heated isn't calculated.", "The remaining notes are on the crystal's structure and ground state.", "A real form can lie above another if it is made at high pressure or temperature. DFT can also misrank two forms, as r²SCAN puts rutile above anatase, and hcp Co above bcc.", "In a wide-gap oxide of Ti, V, Nb, Ta, Mo or W, the gap in r²SCAN is typically 0 to 15% below the measured edge of absorption, by our tests."], "structure": {"cell": {"a": 4.724, "c": 9.191}, "sites": [["Mg", "2a", 0, 0, 0], ["Ta", "4e", 0, 0, 0.3322], ["O", "4f", 0.3106, 0.3106, 0], ["O", "8j", 0.2977, 0.2977, 0.3244]], "relaxed_in": "r²SCAN", "starting_structure": "a measured one from the Crystallography Open Database"}, "values": {"net_doping_per_cm3": [1e+18, 1e+19, 1e+20, 1e+21], "seebeck_coefficient_microvolt_per_K": {"300 K": [-669, -471, -273, -84], "600 K": [-729, -530, -332, -136], "900 K": [-760, -562, -363, -164]}, "seebeck_coefficient_with_scattering_by_density_of_states_microvolt_per_K": {"300 K": [-664, -466, -270, -82], "600 K": [-722, -524, -325, -125], "900 K": [-748, -549, -350, -148]}, "seebeck_coefficient_by_axis_microvolt_per_K": {"a": {"300 K": [-671, -473, -276, -94], "600 K": [-743, -544, -346, -154], "900 K": [-780, -582, -384, -187]}, "c": {"300 K": [-668, -470, -271, -78], "600 K": [-720, -522, -323, -123], "900 K": [-745, -547, -348, -146]}}, "conductivity_over_relaxation_time_1e18_per_ohm_m_s": {"300 K": [0.016, 0.16, 1.6, 16], "600 K": [0.016, 0.16, 1.6, 16], "900 K": [0.015, 0.15, 1.5, 15]}, "conductivity_over_relaxation_time_by_axis_1e18_per_ohm_m_s": {"a": {"300 K": [0.0088, 0.088, 0.88, 9.0], "600 K": [0.0091, 0.091, 0.92, 9.6], "900 K": [0.0095, 0.095, 0.95, 9.8]}, "c": {"300 K": [0.031, 0.31, 3.1, 30], "600 K": [0.029, 0.29, 2.9, 27], "900 K": [0.026, 0.26, 2.6, 24]}}, "fermi_level_above_the_conduction_band_bottom_eV": {"300 K": [-0.14, -0.08, -0.02, 0.08], "600 K": [-0.33, -0.21, -0.09, 0.07], "900 K": [-0.53, -0.35, -0.17, 0.05]}, "conductivity_mass_in_electron_masses": {"300 K": [1.7, 1.7, 1.7, 1.8], "600 K": [1.8, 1.8, 1.8, 1.8], "900 K": [1.9, 1.9, 1.9, 1.9]}, "seebeck_mass_in_electron_masses": {"300 K": [3.9, 3.9, 3.8, 2.9], "600 K": [3.1, 3.1, 3.0, 2.7], "900 K": [2.6, 2.6, 2.6, 2.3]}, "highest_power_factor_over_relaxation_time_1e10_W_per_m_K2_s": {"300 K": 16, "600 K": 30, "900 K": 40}, "doping_at_that_power_factor_per_cm3": {"300 K": 3e+20, "600 K": 7e+20, "900 K": 9e+20}, "seebeck_coefficient_at_that_power_factor_microvolt_per_K": {"300 K": -169, "600 K": -171, "900 K": -178}, "gap_of_these_bands_eV": 4.45}, "ground_state": {"method": "r²SCAN", "program": "dft", "energy_above_hull_meV_per_atom": 6, "magnetic_order": "none"}, "notes_on_the_results": {"notes": ["The bands are r²SCAN's, corrected by a fit to HSE06's own levels at 36 k-points. Near the edges the fit misses a point that is left out of it by about 1 meV, on average.", "The bands have a gap of 4.45 eV, against a gap of 3.40 eV in r²SCAN with spin–orbit coupling.", "Within 0.3 eV of their bottom, the conduction bands have minima at a point near k = (0.21, 0, 0) (4 valleys). Here k is in the reciprocal axes of the conventional cell. Valleys with a barrier of under 15 meV between them count as one. Where two bands cross, the interpolation can make the crossing look like a valley.", "The sums count the calculated bands' states within 1.2 eV of the band edges, with BoltzTraP2's limit on the Fermi function's argument (fd._FD_XMAX) set to 60. For the second set, our script finds the mean squared velocity at each energy in bins of 0.005 meV, on up to eight randomly shifted k-meshes.", "BoltzTraP2 interpolated the bands from 277 k-points that symmetry leaves distinct, and misses further points near the edges by about 1 meV. The crystal's lattice planes lie up to 9.2 Å apart, so each k-point near a band edge was put on a line of 12 across the zone, at right angles to those planes. As a check, the sums were repeated with lines of half as many, and with a Fourier series that is smoother from one line to the next, each time with other random shifts. That changes the given tables of Seebeck coefficients and conductivities by 3% or less, with a coefficient's size taken as at least 86 μV/K and at most 500.", "The remaining notes are on the crystal's structure and ground state.", "The crystal lies 6 meV per atom above another structure of this formula, one built by analogy with a form of CdTa₂O₆, in space group Pbcn."]}, "run_times": {"this_property": ["r²SCAN+SOC single point with band energies, 6 runs (18 atoms, 75 k-points): from 24 s (bands at 8 k-points) to 2.8 min (bands at 88 k-points) on 16 vCPUs, summing to 8.5 min.", "Gaussian-process model of a hybrid's correction to the bands, 3 runs: 1 to 2 s each on 4 vCPUs (AMD EPYC), summing to 4 s.", "HSE06+SOC single point with band energies, 2 runs (18 atoms, 18 k-points, light settings): 5.0 min (bands at 12 k-points) and 13 min (bands at 18 k-points) on 16 vCPUs (AMD EPYC).", "BoltzTraP2, band interpolation and Boltzmann transport, 3 runs (18 atoms, 13 bands): from 19 s (277 irreducible k-points) to 24 s (160 irreducible k-points) on 4 vCPUs (AMD EPYC), summing to 62 s.", "BoltzTraP2, band interpolation and search for valleys (18 atoms, 13 bands, 98 irreducible k-points): 2 s on 4 vCPUs (AMD EPYC).", "Together these used 7.2 vCPU-hours."]}}